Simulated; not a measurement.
{"formula": "Sr3Pb3SnS8", "space_group": "R-3m", "property": "orbital make-up of the electronic states", "method": {"name": "r²SCAN+rVV10, with Löwdin's projections of the states", "program": "our DFT code", "known_error": "In our tests on 61 crystals, our DFT code and VASP agreed within 0.05 eV on a centre and 1 point on a share nine times in ten, but another choice of orbitals often changes a share by 10 to 60% of itself, and typically moves a centre by 0.1 eV, or by 0.3 for an early metal's d and 0.7 for a metal's p."}, "notes": ["Our DFT code projects the states on free atoms' orbitals, made orthogonal by Löwdin's method, and our own script averages over energy, so counts and shares are approximate.", "A shell's centre is the mean energy of the middle 80% of its filled states, over all its element's atoms, and its marks are the means around their 10% and 90% points. Its count includes its share of the bonds, so a formally empty shell has one too.", "Energies are from the valence-band top, and states are counted down to −17 eV. A shell may have gaps between its marks, so its centre is a mean and needn't be a level. Weight in a distant band can pull a mark far out, and the centre too.", "The shares of the highest filled and the lowest empty state are means over any states that are degenerate with them. Those within 0.3 eV can differ, since a flatter band nearby can outweigh that state.", "The rest of the states lies in shells that aren't named, such as most elements' outer s, or in no orbital, as between the atoms. Most metals' empty p shells aren't projected on, so their neighbours' counts and shares take in part of that weight.", "The empty d shell of Sr is projected on for the shares, and not for the counts.", "The d shell of Sr is wide enough to take in part of the neighbours' states, so its weight in the filled states can be too high.", "These states are calculated without spin–orbit coupling, which would split Pb 6p and Sn 5p."], "caution": "The crystal's structure or ground state is in some doubt; see the notes after the results.", "structure": {"cell": {"a": 8.403, "c": 20.496}, "sites": [["Sr", "9d", 0.5, 0, 0.5], ["Pb", "9e", 0.5, 0, 0], ["Sn", "3b", 0, 0, 0.5], ["S", "6c", 0, 0, 0.2488], ["S", "18h", 0.1465, 0.8535, 0.5733]], "relaxed_in": "r²SCAN+rVV10", "starting_structure": "a calculated one from the Alexandria database"}, "values": {"filled_shells": {"Pb 6s": {"electrons_per_atom": 2.0, "centre_eV": -6.77, "lower_mark_eV": -8.9, "upper_mark_eV": -0.8}, "Pb 6p": {"electrons_per_atom": 1.5, "centre_eV": null, "lower_mark_eV": null, "upper_mark_eV": -1.9}, "Sn 5s": {"electrons_per_atom": 1.2, "centre_eV": -7.88, "lower_mark_eV": -13.1, "upper_mark_eV": -6.3}, "Sn 5p": {"electrons_per_atom": 2.0, "centre_eV": null, "lower_mark_eV": null, "upper_mark_eV": -2.7}, "S 3p": {"electrons_per_atom": 5.0, "centre_eV": -2.1, "lower_mark_eV": -4.4, "upper_mark_eV": -0.9}}, "shares_within_0.3_eV_of_the_valence_band_top_percent": {"S 3p": 78, "Pb 6s": 16, "Sr 4d": 3, "Pb 6p": 1, "the rest": 2}, "shares_within_0.3_eV_of_the_conduction_band_bottom_percent": {"Sn 5s": 34, "S 3p": 31, "Sr 4d": 26, "the rest": 9}, "shares_of_the_highest_filled_state_percent": {"S 3p": 80, "Pb 6s": 18, "the rest": 2}, "shares_of_the_lowest_empty_state_percent": {"Sn 5s": 34, "Sr 4d": 29, "S 3p": 27, "the rest": 10}}, "ground_state": {"method": "r²SCAN+rVV10", "program": "our DFT code", "energy_above_hull_meV_per_atom": 52, "magnetic_order": "none"}, "notes_on_the_results": {"notes": ["Part of Pb 6p lies far down, among the s bands, which pull its lower mark down to −12.1 eV, and can pull its centre too, which comes out at −4.00 eV, so neither is given as a value.", "Part of Sn 5p lies far down, among the s bands, which pull its lower mark down to −12.3 eV, and can pull its centre too, which comes out at −6.02 eV, so neither is given as a value.", "The remaining notes are on the crystal's structure and ground state.", "Spin–orbit coupling narrows the gap in r²SCAN+rVV10 little, if at all. In our tests on such compounds of Pb, Bi or Po, that gap was typically 20 to 30% narrower than HSE06's, which may itself be too wide."]}, "run_times": {"this_property": ["Our DFT code, r²SCAN+rVV10 single point with density of states, 2 runs (15 atoms, 5×5×5 k-mesh, 8×8×8 k-mesh for the density of states): 33 to 51 s each on 16 vCPUs (Intel Xeon).", "Of these, the runs added for the analysis of the shells (methods run: r²SCAN+rVV10) used 14 vCPU-minutes.", "Of these, the runs added for the analysis of the band edges (methods run: r²SCAN+rVV10) used 8.8 vCPU-minutes.", "A calculation may also rest on runs that weren't added for it."]}}